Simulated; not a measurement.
{"formula": "V3SbO9", "space_group": "Cc", "property": "spin–orbit splittings at the band edges", "method": {"name": "r²SCAN with spin–orbit coupling", "program": "dft", "known_error": "In our tests on 11 semiconductors with no atom heavier than tellurium, r²SCAN's split-off energies were typically 5% under the measured ones (in Carrier and Wei, arXiv:cond-mat/0403409), while its gaps are usually too narrow, and its spin splittings have had only one test against measurement (Sakano et al., arXiv:1205.3005)."}, "notes": ["The bands, and so the gap, were made self-consistent with spin–orbit coupling, with no atom moved.", "Coordinates of k are in the reciprocal axes of the conventional cell.", "The remaining notes are on the crystal's structure and ground state.", "In our tests on thirteen oxides of pentavalent V, the gap in r²SCAN was from 13% narrower than the measured one to 30% wider, and more often wider."], "caution": "The crystal's structure or ground state is in some doubt; see the notes after the results.", "values": {"r²SCAN_gap_without_the_coupling_eV": 2.15, "r²SCAN_gap_with_the_coupling_eV": 2.14, "valence_top_at": "near k = (0, 0.17, 0)", "conduction_bottom_at": "zone-boundary point k = (1, 0, 0)", "valence_spin_splitting_meV": 3, "conduction_spin_splitting_meV": 0, "conduction_spin_splitting_coefficient_α_eV_Å": "under 0.05"}, "structure": {"cell": {"a": 14.661, "b": 7.745, "c": 10.191, "beta": 130.83}, "sites": [["V", "4a", 0, 0.0581, 0], ["V", "4a", 0.0904, 0.4135, 0.9151], ["V", "4a", 0.3725, 0.1538, 0.5617], ["Sb", "4a", 0.2436, 0.2701, 0.7415], ["O", "4a", 0.0696, 0.2001, 0.9532], ["O", "4a", 0.085, 0.1163, 0.6088], ["O", "4a", 0.1227, 0.4495, 0.5726], ["O", "4a", 0.1984, 0.4144, 0.9106], ["O", "4a", 0.2599, 0.2063, 0.5642], ["O", "4a", 0.3139, 0.0893, 0.3719], ["O", "4a", 0.37, 0.4922, 0.8175], ["O", "4a", 0.4702, 0.3314, 0.6209], ["O", "4a", 0.4586, -0.0175, 0.7109]], "relaxed_in": "r²SCAN", "starting_structure": "a calculated one from the Alexandria database"}, "ground_state": {"method": "r²SCAN", "program": "dft", "energy_above_hull_meV_per_atom": 32, "magnetic_order": "none"}, "notes_on_the_results": {"notes": ["Without the coupling, neither edge is a threefold level that lies clear of the other bands, so no split-off energy is given.", "Spins at the valence edge: the band's two branches lie 2.6 meV apart. The edge lies 0.135 Å⁻¹ from Γ, where time reversal makes them meet, and 4.1 meV higher than the band there. That is more than the splitting, so the edge has been moved by something else, and no linear coefficient describes it.", "Spins at the conduction edge: the band's two branches lie within 1 meV of each other. Near the zone-boundary point k = (1, 0, 0) they have no splitting that is linear in k, or one with a coefficient under 0.05 eV Å. The fit gives about 0.044, which is too small to be resolved here.", "The remaining notes are on the crystal's structure and ground state.", "The crystal's relaxation moved far from the starting structure."]}, "run_times": {"this_property": ["r²SCAN+SOC single point with band energies (26 atoms, 24 k-points, with a search for the band edges over many further k-points): 1.8 min on 16 vCPUs (AMD EPYC)."]}}